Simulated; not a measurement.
{"formula": "PbFe12O19", "space_group": "P6_3/mmc", "property": "relaxed structure and ground state", "method": {"name": "r²SCAN+D3", "program": "dft", "in_general": "The crystal is relaxed with density functional theory in a plane-wave PAW code, using r²SCAN+D3, with spin. That is r²SCAN, a meta-GGA functional, with the D3(BJ) correction for dispersion forces. DFT starts from a learned potential's guess (PET-MAD or PET-OMat) where that lies near the starting structure, and from the starting structure too where the guess goes far. A few collinear magnetic orders are tried wherever a moment survives, and the relaxation keeps the starting symmetry unless such an order lowers it. All this is at 0 K, for perfectly ordered crystals, without zero-point energy, spin–orbit coupling or a Hubbard U. D3 adds an attraction between pairs of atoms, whose strength goes by their elements and their numbers of neighbours. It is used with Becke–Johnson damping and without its three-body term. D4 has one, but its pair terms differ too, since they depend on charges and have other fitted numbers. In the binding between layers, chains or molecules, that difference outweighed the triples in about half of 38 crystals that we compared. For some elements the pairs' strength can change abruptly with the number of neighbours, which put steps of up to 75 meV per atom in the energies of their measured crystals as we scaled the cells. Such steps turned up with Cr, Mn, Fe, Co, Ni, Ge, Mo, Tc, Ru, Pd, In, Sn, W, Re, Tl and Pb, though seldom with some of them.", "caveats": ["Spin–orbit coupling, which is left out, may narrow or close this gap. In our tests on 186 insulators with lead, pooled over methods from PBE and r²SCAN to hybrids and G₀W₀, it took 0.3 eV off the gap in the median, and up to 1.4."]}, "notes": ["The dispersion term of r²SCAN+D3 can change abruptly with an atom's number of neighbours. As we scaled measured crystals' cells, this put steps of up to 43 meV per atom in the energies of some with Fe, and of up to 6 meV per atom in the energies of some with Pb. We didn't check this crystal or its elements' references for such a step. One could make its cell and energy wrong."], "caution": "Some of these results are doubtful; see the notes after them.", "structure": {"cell": {"a": 5.852, "c": 22.922}, "sites": [["Pb", "2c", "1/3", "2/3", 0.25], ["Fe", "2a", 0, 0, 0], ["Fe", "2b", 0, 0, 0.25], ["Fe", "4f", "1/3", "2/3", 0.5268], ["Fe", "4f", "1/3", "2/3", 0.6909], ["Fe", "12k", 0.1688, 0.3376, 0.1091], ["O", "4e", 0, 0, 0.1525], ["O", "4f", "1/3", "2/3", 0.0553], ["O", "6h", 0.8177, 0.6354, 0.25], ["O", "12k", 0.1575, 0.315, 0.5524], ["O", "12k", 0.4976, 0.9952, 0.1511]], "relaxed_in": "r²SCAN+D3", "starting_structure": "a calculated one from the Materials Project", "before_relaxation": {"space_group": "P6_3/mmc", "cell": {"a": 5.966, "c": 23.222}, "sites": [["Pb", "2c", "1/3", "2/3", 0.25], ["Fe", "2a", 0, 0, 0], ["Fe", "2b", 0, 0, 0.25], ["Fe", "4f", "1/3", "2/3", 0.5269], ["Fe", "4f", "1/3", "2/3", 0.6909], ["Fe", "12k", 0.1678, 0.3356, 0.1085], ["O", "4e", 0, 0, 0.1522], ["O", "4f", "1/3", "2/3", 0.0562], ["O", "6h", 0.8174, 0.6348, 0.25], ["O", "12k", 0.1518, 0.3036, 0.5505], ["O", "12k", 0.4976, 0.9952, 0.1498]]}}, "values": {"volume_Å3_per_atom": 10.62, "density_g_per_cm3": 5.77, "formation_energy_eV_per_atom": -1.662, "band_gap_eV": 0.9, "least_direct_gap_eV": 1.21, "magnetic_order": "ferrimagnetic", "net_spin_moment_μB_per_formula_unit": 20.0, "largest_atomic_spin_moment_μB": 3.82}, "notes_on_the_results": {"notes": ["Relaxed PbFe₁₂O₁₉: space group P6_3/mmc, 64 atoms in the primitive cell, 10.62 Å³ per atom, 5.77 g/cm³", "Neighbours: Pb has 12 O (6 at 2.81 and 6 at 2.93 Å) [PbO₁₂ anticuboctahedron]. Fe1 and Fe4 have 6 O at 1.94 to 2.04 Å [FeO₆ octahedron, angles 81 to 100°]. Fe2 has 5 O (3 at 1.85 and 2 at 2.24 Å) [FeO₅ trigonal bipyramid]. Fe3 has 4 O at 1.88 Å [FeO₄ tetrahedron]. Fe5 has 6 O at 1.93 to 2.11 Å [FeO₆ octahedron, angles 82 to 97°]. O1 has 4 Fe (3 at 1.98 and 1 at 2.24 Å). O2 and O4 have 4 Fe at 1.88 to 2.11 Å. O3 has 3 Fe (1 at 1.85 and 2 at 2.04 Å) and 2 Pb at 2.93 Å. O5 has 3 Fe (2 at 1.93 and 1 at 1.94 Å) and 1 Pb at 2.81 Å. The shortest Fe–Fe distance is 2.71 Å and Pb–Fe 3.38 Å.", "Formation energy: −1.662 eV per atom, from fcc Pb (space group Fm-3m), ferromagnetic bcc Fe (space group Im-3m) and O₂ molecules.", "D3's coefficients for Fe aren't steady in this crystal. As its lengths go from 85% to 102%, their change moves D3's energy by 14.7 meV per atom, by the program s-dftd3. In our tests of HSE06+D3, crystals in which it moved by over 8 meV per atom typically came out 2% larger in volume than in r²SCAN+rVV10, and others 3% smaller. So this cell and its energy may be false.", "Magnetism: ferrimagnetic, with a net moment of 20.00 μB per formula unit (μ₀M = 0.686 T). Spins are parallel out to 3.03 Å, and opposed in all of the Fe1–Fe3 pairs at 3.43 Å and in all of the Fe4–Fe5 pairs at 3.48 Å. The moments within atomic spheres, whose radii are about 0.4 of each atom's shortest bond and so grow with it, are Fe1 3.82, Fe2 3.56, Fe3 −3.54, Fe4 −3.66, Fe5 3.76, O1 0.42, O2 0.11, O3 0.04, O4 0.09, O5 0.20 μB.", "This is the lowest state found from 86 collinear starts. On the structure relaxed from parallel spins, rougher runs with fewer k-points give the states these energies in meV per Fe, by the share of pairs that are opposed: this order (none of Fe4–Fe4 at 2.74 Å, none of Fe5–Fe5 at 2.94 Å, all of Fe1–Fe3 at 3.49 Å, all of Fe4–Fe5 at 3.51 Å, none of Fe2–Fe5 at 3.68 Å and all of Fe2–Fe4 at 3.69 Å), −333; all of Fe4–Fe4 at 2.74 Å, none of Fe5–Fe5 at 2.94 Å, all of Fe1–Fe3 at 3.49 Å, all of Fe4–Fe5 at 3.51 Å, half of Fe2–Fe5 at 3.68 Å and half of Fe2–Fe4 at 3.69 Å, −310; half of Fe4–Fe4 at 2.74 Å, none of Fe5–Fe5 at 2.94 Å, 3/4 of Fe1–Fe3 at 3.49 Å, all of Fe4–Fe5 at 3.51 Å, 1/4 of Fe2–Fe5 at 3.68 Å and 3/4 of Fe2–Fe4 at 3.69 Å, −292; parallel, 0. With each relaxed and with the full k-points, this state lies 357 meV per Fe below parallel spins. The list leaves out further states, from −291 up.", "Band gap (r²SCAN+D3): 0.90 eV, from the top of the valence bands at a point near k = (0.07, 0, 0) in the majority spin to the bottom of the conduction bands at Γ in the other. At their nearest, the two edges' k-points lie 0.08 Å⁻¹ apart. The least direct gap within one spin is 1.21 eV, at Γ. Spin–orbit coupling, which is left out, may narrow or close this gap. In our tests on 186 insulators with lead, pooled over methods from PBE and r²SCAN to hybrids and G₀W₀, it took 0.3 eV off the gap in the median, and up to 1.4. Here k is in the reciprocal axes of the conventional cell."], "on_the_method": {"caveats": ["D3's coefficients for Fe aren't steady in this crystal. As its lengths go from 85% to 102%, their change moves D3's energy by 14.7 meV per atom, by the program s-dftd3. In our tests of HSE06+D3, crystals in which it moved by over 8 meV per atom typically came out 2% larger in volume than in r²SCAN+rVV10, and others 3% smaller. So this cell and its energy may be false.", "D3's coefficients change steeply with this crystal's size, which may have given it a false cell, energy, modulus or magnetic order."]}}, "run_times": {"this_calculation": ["The learned potential PET-OMat, first guess at the structure, which DFT may not use (64 atoms): 9 s on 4 vCPUs (Intel Xeon).", "r²SCAN+D3 single point, 88 runs: from 11 s (64 atoms, 50 k-points, light settings) to 2.6 min (64 atoms, 50 k-points, spin-polarised, light settings) on 16 vCPUs, summing to 77 min.", "r²SCAN+D3 relaxation, 5 runs (64 atoms, spin-polarised): from 55 s (50 k-points, 7 steps) to 3.2 min (50 k-points, 9 steps) on 16 vCPUs, summing to 7.4 min.", "r²SCAN+D3 single point with band energies, 3 runs (64 atoms, 98 k-points, spin-polarised): from 66 s (bands at 10 k-points) to 91 s (bands at 46 k-points) on 16 vCPUs, summing to 3.8 min.", "s-dftd3, D3 dispersion energies at several volumes (64 atoms): 1 s on 4 vCPUs (Intel Xeon).", "Together these used 23 vCPU-hours."]}}